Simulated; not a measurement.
{"formula": "Rb2AcTa2O7", "space_group": "I4/mmm", "property": "Bader charges", "method": {"name": "r²SCAN, with Bader's analysis of the density", "program": "our DFT code", "known_error": "In our tests on over 100 crystals, our DFT code's and VASP's mean charges of an element differed by 0.01 e in the median, and by about 0.3 e at most, in perchlorates, where our DFT code's match a calculation with all the electrons."}, "notes": ["Sites are numbered by element in the order of the structure's list, and are given only where an element's atoms differ by 0.05 e or more.", "A Bader charge is not an oxidation state: in a salt it's usually smaller, and in an alloy it also counts how the atoms share the space.", "Our own script averages the atoms' charges, and gives any maximum of the density on a bond between two like atoms of a non-metal or metalloid to those atoms.", "Electrons between the atoms, as in an electride, count as an atom's unless the density has a maximum there.", "The values leave out spin–orbit coupling."], "values": {"mean_charges_e": {"Rb": 0.85, "Ac": 2.28, "Ta": 2.76, "O": -1.36}, "charges_of_unlike_sites_e": {"O1": -1.43, "O2": -1.28, "O3": -1.38}, "mean_basin_volumes_Å3": {"Rb": 24.6, "Ac": 19.8, "Ta": 9.7, "O": 13.8}}, "structure": {"cell": {"a": 4.053, "c": 22.516}, "sites": [["Rb", "4e", 0, 0, 0.1922], ["Ac", "2a", 0, 0, 0], ["Ta", "4e", 0, 0, 0.4054], ["O", "2b", 0, 0, 0.5], ["O", "4e", 0, 0, 0.3234], ["O", "8g", 0, 0.5, 0.0822]], "relaxed_in": "r²SCAN", "starting_structure": "a calculated one from the Alexandria database"}, "ground_state": {"method": "r²SCAN", "program": "our DFT code", "energy_above_hull_meV_per_atom": 0, "magnetic_order": "none"}, "notes_on_the_results": {"notes": ["The remaining notes are on the crystal's structure and ground state.", "The ground state's Fermi level lies about 1.4 eV above a gap of about 3.1 eV, with 1 electron between them for every 12 atoms."]}, "run_times": {"this_property": ["Our DFT code, r²SCAN single point with Bader charges (12 atoms, 576 k-points): 28 s on 4 vCPUs (Intel Xeon)."]}}